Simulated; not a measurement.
{"formula": "Ba2NiRuGa6", "space_group": "R-3m", "property": "orbital make-up of the electronic states", "method": {"name": "r²SCAN, with Löwdin's projections of the states", "program": "our DFT code", "known_error": "In our tests on 61 crystals, our DFT code and VASP agreed within 0.05 eV on a centre and 1 point on a share nine times in ten, but another choice of orbitals often changes a share by 10 to 60% of itself, and typically moves a centre by 0.1 eV, or by 0.3 for an early metal's d and 0.7 for a metal's p."}, "notes": ["Our DFT code projects the states on free atoms' orbitals, made orthogonal by Löwdin's method, and our own script averages over energy, so counts and shares are approximate.", "A shell's centre is the mean energy of the middle 80% of its filled states, over all its element's atoms, and its marks are the means around their 10% and 90% points. Its count includes its share of the bonds, so a formally empty shell has one too.", "Energies are from the Fermi level, and states are counted down to −12 eV, or −17 for Ba 5p, Ga 4s and Ga 4p. A shell may have gaps between its marks, so its centre is a mean and needn't be a level. Weight in a distant band can pull a mark far out, and the centre too.", "Densities of states are of both spins, and are converged to about 5%, except beside narrow peaks and in dips. Those at the Fermi level are averaged over about 0.1 eV, so beside a steep edge they take in its tail.", "The rest of the states lies in shells that aren't named, such as most elements' outer s, or in no orbital, as between the atoms. Most metals' empty p shells aren't projected on, so their neighbours' counts and shares take in part of that weight.", "The empty d shell of Ba is projected on for the shares, and not for the counts.", "The d shell of Ba is wide enough to take in part of the neighbours' states, so its weight at the Fermi level can be too high.", "These states are calculated without spin–orbit coupling, which would split Ba 5p."], "structure": {"cell": {"a": 6.606, "c": 17.031}, "sites": [["Ba", "6c", 0, 0, 0.2825], ["Ni", "3a", 0, 0, 0], ["Ru", "3b", 0, 0, 0.5], ["Ga", "18h", 0.1401, 0.8599, 0.1046]], "relaxed_in": "r²SCAN", "starting_structure": "a calculated one from the Alexandria database"}, "values": {"filled_shells": {"Ba 5p": {"electrons_per_atom": 5.9, "centre_eV": -13.8, "lower_mark_eV": -14.0, "upper_mark_eV": -12.7}, "Ni 3d": {"electrons_per_atom": 8.9, "centre_eV": -2.4, "lower_mark_eV": -3.4, "upper_mark_eV": -1.3}, "Ru 4d": {"electrons_per_atom": 7.5, "centre_eV": -2.53, "lower_mark_eV": -4.6, "upper_mark_eV": -0.8}, "Ga 4s": {"electrons_per_atom": 1.3, "centre_eV": -6.39, "lower_mark_eV": -8.9, "upper_mark_eV": -3.4}, "Ga 4p": {"electrons_per_atom": 2.2, "centre_eV": -3.03, "lower_mark_eV": -8.4, "upper_mark_eV": -0.6}}, "states_at_the_fermi_level_per_eV_per_atom": 0.27, "mean_states_per_eV_per_atom_in_ranges_from_the_fermi_level": {"−1.5 to 0 eV": 0.43, "−0.3 to 0 eV": 0.4, "0 to 0.3 eV": 0.33, "0 to 1.5 eV": 0.46}, "shares_at_the_fermi_level_percent": {"Ga 4p": 43, "Ru 4d": 26, "Ba 5d": 14, "Ni 3d": 9, "Ga 4s": 3, "the rest": 5}, "states_at_the_fermi_level_per_eV_per_atom_of_its_element": {"Ba 5d": 0.19, "Ni 3d": 0.24, "Ru 4d": 0.7, "Ga 4s": 0.014, "Ga 4p": 0.2}}, "ground_state": {"method": "r²SCAN", "program": "our DFT code", "energy_above_hull_meV_per_atom": 48, "magnetic_order": "none"}, "notes_on_the_results": {"notes": ["Within 1.5 eV of the Fermi level the density of states, per eV and atom and averaged over about 0.1 eV, is highest (0.73) at −0.55 eV. It stays above half of that from −1.03 to −0.12 eV. Within 1.5 eV of the Fermi level it is lowest (0.24) at −1.25 eV."]}, "run_times": {"this_property": ["Our DFT code, r²SCAN single point with density of states, 2 runs (10 atoms, 7×7×7 k-mesh, 12×12×12 k-mesh for the density of states): 23 to 26 s each on 16 vCPUs (AMD EPYC).", "Of these, the runs added for the analysis of the shells (methods run: r²SCAN) used 6.9 vCPU-minutes.", "Of these, the runs added for the analysis of the Fermi level (methods run: r²SCAN) used 6.1 vCPU-minutes.", "A calculation may also rest on runs that weren't added for it."]}}